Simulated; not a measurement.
{"formula": "C2H8N2O3", "space_group": "Pna2_1", "property": "spin–orbit splittings at the band edges", "method": {"name": "r²SCAN with spin–orbit coupling", "program": "dft", "known_error": "In our tests on 11 semiconductors with no atom heavier than tellurium, r²SCAN's split-off energies were typically 5% under the measured ones (in Carrier and Wei, arXiv:cond-mat/0403409), while its gaps are usually too narrow, and its spin splittings have had only one test against measurement (Sakano et al., arXiv:1205.3005)."}, "notes": ["The bands, and so the gap, were made self-consistent with spin–orbit coupling, with no atom moved.", "Coordinates of k are in the reciprocal axes of the conventional cell.", "The remaining notes are on the crystal's structure and ground state.", "In a crystal of molecules, the gap in r²SCAN+rVV10 was typically 35 to 45% narrower than by G₀W₀ in our tests."], "structure": {"cell": {"a": 9.846, "b": 9.481, "c": 5.444}, "sites": [["C", "4a", 0.1827, 0.0572, 0], ["C", "4a", 0.2035, 0.925, 0.3889], ["H", "4a", 0.0951, -0.0042, 0.9418], ["H", "4a", 0.1222, 0.8511, 0.3464], ["H", "4a", 0.1405, 0.5201, 0.6942], ["H", "4a", 0.151, 0.148, 0.1079], ["H", "4a", 0.163, 0.0195, 0.4747], ["H", "4a", 0.2031, 0.3774, 0.5618], ["H", "4a", 0.2209, 0.3767, 1.0078], ["H", "4a", 0.2411, 0.0919, 0.8416], ["O", "4a", 0.0187, 0.3994, 0.2869], ["O", "4a", 0.0493, 0.235, 0.5598], ["O", "4a", 0.1523, 0.7265, 0.9104], ["N", "4a", 0.0285, 0.6982, 0.9201], ["N", "4a", 0.2303, 0.4671, 0.6558]], "relaxed_in": "r²SCAN+rVV10", "starting_structure": "a measured one from the Crystallography Open Database"}, "values": {"r²SCAN_gap_without_the_coupling_eV": 4.14, "r²SCAN_gap_with_the_coupling_eV": 4.14, "valence_top_at": "Γ", "conduction_bottom_at": "zone-boundary point k = (0, 0.5, 0.5)", "valence_spin_splitting_meV": 0, "valence_spin_splitting_coefficient_α_eV_Å": "under 0.05", "conduction_spin_splitting_meV": 0}, "ground_state": {"method": "r²SCAN+rVV10", "program": "dft", "energy_above_hull_meV_per_atom": 397, "magnetic_order": "none"}, "notes_on_the_results": {"notes": ["Without the coupling, neither edge is a threefold level that lies clear of the other bands, so no split-off energy is given.", "Spins at the valence edge: the band's two branches lie within 1 meV of each other. Near Γ they have no splitting that is linear in k, or one with a coefficient under 0.05 eV Å.", "Spins at the conduction edge: the band's two branches lie within 1 meV of each other. At the zone-boundary point k = (0, 0.5, 0.5) the level is fourfold, or nearly, so no one linear coefficient describes it.", "The remaining notes are on the crystal's structure and ground state.", "Its volume ends 9% smaller than in the measured structure from which it began. The calculation leaves out thermal and zero-point expansion."]}, "run_times": {"this_property": ["r²SCAN single point (60 atoms, 24 k-points): 40 s on 4 vCPUs (Intel Xeon).", "r²SCAN single point (60 atoms, 90 k-points): 10 s on 16 vCPUs (AMD EPYC).", "r²SCAN single point with band energies, 2 runs (60 atoms, 24 k-points): 9 s (bands at 23 k-points) and 13 s (bands at 59 k-points) on 16 vCPUs (AMD EPYC).", "r²SCAN+SOC single point with band energies (60 atoms, 24 k-points, with a search for the band edges over many further k-points): 68 s on 16 vCPUs (AMD EPYC).", "Together these used 29 vCPU-minutes."]}}